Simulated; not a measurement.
{"formula": "Sc3InS6", "space_group": "R3", "property": "refractive index and optical absorption", "method": {"name": "r²SCAN by independent particles, moved to HSE06's gap, without excitons, local fields, phonons or spin–orbit coupling", "program": "dft", "known_error": "In our tests on 54 crystals with direct gaps over 1.2 eV, it missed the refractive index measured below the gap by 3% on average, while Abbe numbers were about a quarter too high, and absorption near the edge was often only half the measured."}, "notes": ["The onsets share the error of HSE06's gap. In our tests on 150 semiconductors to which it gave 1 to 4 eV, HSE06 missed the measured gap by 0.3 eV on average, and was up to about 1 eV too narrow in ionic ones.", "Coordinates of k are in the reciprocal axes of the conventional cell.", "The remaining notes are on the crystal's structure and ground state.", "The gap in r²SCAN is typically 20 to 30% too narrow, by our tests."], "caution": "Some of these results are doubtful; see the notes after them.", "structure": {"cell": {"a": 6.495, "c": 17.626}, "sites": [["Sc", "3a", 0, 0, 0], ["Sc", "3a", 0, 0, 0.1958], ["Sc", "3a", 0, 0, 0.5049], ["In", "3a", 0, 0, 0.7017], ["S", "9b", 0.0015, 0.69, 0.5972], ["S", "9b", 0.0107, 0.3102, 0.0975]], "relaxed_in": "r²SCAN", "starting_structure": "a calculated one from the Alexandria database"}, "values": {"refractive_index_at_long_wavelengths": 2.65, "electronic_permittivity": 7.01, "refractive_index_at_589_nm": 2.9, "refractive_index_at_589_nm_by_polarisation": {"across c": 2.89, "along c": 2.91}, "birefringence_at_long_wavelengths": 0.004, "birefringence_at_589_nm": 0.016, "abbe_number": null, "onset_of_direct_absorption_at_1_per_μm_eV": 2.84, "onset_above_band_gap_eV": 0.44, "onset_of_direct_absorption_at_10_per_μm_eV": 3.05, "direct_absorption_at_589_nm_per_μm": 0, "efficiency_of_an_ideal_solar_cell_0.5_μm_thick_by_direct_absorption_percent": 5.3}, "ground_state": {"method": "r²SCAN", "program": "dft", "energy_above_hull_meV_per_atom": 45, "magnetic_order": "none"}, "notes_on_the_results": {"notes": ["Every transition is moved up by 0.65 eV, which makes the least direct gap 2.83 eV, as in HSE06. The band gap in HSE06 is 2.40 eV, and without phonons nothing is absorbed between the two.", "The transition across r²SCAN's least direct gap, at the zone-boundary point k = (0, 0.5, 1), is weak: its Kane energy 2|p|²/m is 0.23 eV, as a mean over polarisations (0.04 across c and 0.61 along c). The first transition at that point whose mean Kane energy is 1 eV or more lies 1.05 eV higher.", "The polarisations' onsets lie close together: their spread, from where one reaches 1 per μm to where all do, is 0.06 eV.", "Up to 10 eV, the mean ε₂, smoothed, has peaks of 10 at 4.0 eV and 8.2 at 6.1 eV.", "The mean index rises by 0.2584 from 656 to 486 nm, for an Abbe number of 7.3, which doesn't count, since with phonons the crystal would absorb some of that light across its indirect gap.", "Sunlight (AM1.5G) offers 7.5 mA/cm² above the band gap of 2.40 eV, of which a film 500 nm thick on a mirror, with no reflection at its front, absorbs 2.8 by direct transitions. With only the radiative loss of a perfect absorber with that gap, a film's efficiency would be 5.3%. With so indirect a gap a real film also absorbs with a phonon's help, as silicon does, and could be far more efficient."]}, "run_times": {"this_property": ["HSE06 single point with band energies (10 atoms, 50 k-points, bands at 2 k-points): 38 s on 16 vCPUs (Intel Xeon).", "r²SCAN single point with independent-particle optics, 2 runs (10 atoms, 98 k-points): 40 s (1 k-point for the optics, 32 empty bands) and 93 s (56 empty bands) on 4 vCPUs (AMD EPYC).", "Together these used 19 vCPU-minutes."]}}